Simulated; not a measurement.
{"formula": "Cu3ScO6", "space_group": "Cmmm", "property": "refractive index and optical absorption", "method": {"name": "r²SCAN by independent particles, moved to HSE06's gap, without excitons, local fields, phonons or spin–orbit coupling", "program": "dft", "known_error": "We have no test on magnets, and in our tests on 54 other crystals with direct gaps over 1.2 eV, it missed the refractive index measured below the gap by 3% on average."}, "notes": ["HSE06 can hold up moments and open a false gap in a compound of more than divalent copper that is really a metal.", "The onsets share the error of HSE06's gap. In our tests on nine magnetic oxides of copper, HSE06's gap was always wider than the measured one, by 1.4 eV on average.", "The remaining notes are on the crystal's structure and ground state.", "r²SCAN can choose the wrong magnetic order, or give one to a crystal that really has none."], "caution": "Some of these results are doubtful; see the notes after them.", "structure": {"cell": {"a": 6.753, "b": 9.57, "c": 3.137}, "sites": [["Cu", "2a", 0, 0, 0], ["Cu", "4f", 0.25, 0.25, 0.5], ["Sc", "2b", 0.5, 0, 0], ["O", "4j", 0, 0.3525, 0.5], ["O", "8p", 0.1984, 0.1263, 0]], "relaxed_in": "r²SCAN", "starting_structure": "a calculated one from the Alexandria database"}, "values": {"refractive_index_at_long_wavelengths": 3.14, "electronic_permittivity": 9.83, "refractive_index_at_589_nm": 4.03, "refractive_index_at_589_nm_by_polarisation": {"along a": 3.87, "along b": 4.16, "along c": 4.09}, "birefringence_at_long_wavelengths": 0.247, "birefringence_at_589_nm": 0.29, "abbe_number": null, "onset_of_direct_absorption_at_1_per_μm_eV": 1.84, "onset_above_band_gap_eV": 0.04, "onset_of_direct_absorption_at_10_per_μm_eV": 2.27, "direct_absorption_at_589_nm_per_μm": 5.9, "efficiency_of_an_ideal_solar_cell_0.5_μm_thick_by_direct_absorption_percent": 25.9}, "ground_state": {"method": "r²SCAN", "program": "dft", "energy_above_hull_meV_per_atom": 51, "magnetic_order": "antiferromagnetic"}, "notes_on_the_results": {"notes": ["Every transition is moved up by 1.33 eV, which makes the least direct gap 1.81 eV, as in HSE06. That is also its band gap.", "The transition across r²SCAN's least direct gap is weak: its Kane energy 2|p|²/m is 0.02 eV, as a mean over polarisations (0.00 along a, 0.05 along b and 0.01 along c). The first transition at that point whose mean Kane energy is 1 eV or more lies 0.72 eV higher.", "The polarisations' onsets lie close together: their spread, from where one reaches 1 per μm to where all do, is 0.04 eV.", "Up to 9 eV, the mean ε₂, smoothed, has peaks of 19 at 2.6 eV and 3.5 at 8.0 eV.", "Light of 589 nm lies above the direct gap, so the index there is the real part of a complex one, which we haven't tested and which can change fast with the wavelength. The mean index rises by 0.8924 from 656 to 486 nm, for an Abbe number of 3.4, which doesn't count, since the crystal absorbs at or near those wavelengths.", "Sunlight (AM1.5G) offers 19.4 mA/cm² above the band gap of 1.81 eV, of which a film 500 nm thick on a mirror, with no reflection at its front, absorbs 18.6. With only the radiative loss of a perfect absorber with that gap, a film's efficiency would be 25.9%. That is as uncertain as the absorption near the edge.", "The shift exceeds the gap that it corrects, so the strength of the absorption near the edge is uncertain. Where that absorption is strong, the index is uncertain too, even at long wavelengths. In a magnet one shift for all transitions is crude, and those within an ion's own shell, which colour many such crystals, are missing.", "The remaining notes are on the crystal's structure and ground state.", "Without a U, the gap in r²SCAN of a compound with moments on an open d shell can be several times too narrow."]}, "run_times": {"this_property": ["HSE06 single point with band energies (20 atoms, 45 k-points, bands at 8 k-points, spin-polarised): 44 s on 16 vCPUs (AMD EPYC).", "r²SCAN single point with independent-particle optics, 2 runs (20 atoms, 192 k-points, spin-polarised): 20 s (1 k-point for the optics, 33 empty bands) and 8.1 min (60 empty bands) on 16 vCPUs (AMD EPYC).", "Together these used 2.5 vCPU-hours."]}}